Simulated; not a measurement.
{"formula": "Ni2PdCu9", "space_group": "P4/mmm", "property": "orbital make-up of the electronic states", "method": {"name": "r²SCAN, with Löwdin's projections of the states", "program": "our DFT code", "known_error": "In our tests on 61 crystals, our DFT code and VASP agreed within 0.05 eV on a centre and 1 point on a share nine times in ten, but another choice of orbitals often changes a share by 10 to 60% of itself, and typically moves a centre by 0.1 eV, or by 0.3 for an early metal's d and 0.7 for a metal's p."}, "notes": ["Our DFT code projects the states on free atoms' orbitals, made orthogonal by Löwdin's method, and our own script averages over energy, so counts and shares are approximate.", "A shell's centre is the mean energy of the middle 80% of its filled states, over all its element's atoms, and its marks are the means around their 10% and 90% points. Its count includes its share of the bonds, so a formally empty shell has one too.", "Energies are from the Fermi level, and states are counted down to −12 eV. A shell may have gaps between its marks, so its centre is a mean and needn't be a level. Weight in a distant band can pull a mark far out, and the centre too.", "Densities of states are of both spins, and are converged to about 5%, except beside narrow peaks and in dips. Those at the Fermi level are averaged over about 0.1 eV, so beside a steep edge they take in its tail."], "caution": "Some of these results are doubtful; see the notes after them.", "values": {"filled_shells": {"Ni 3d": {"electrons_per_atom": 9.0, "centre_eV": -1.23, "lower_mark_eV": -3.5, "upper_mark_eV": -0.4}, "Pd 4d": {"electrons_per_atom": 9.5, "centre_eV": -3.04, "lower_mark_eV": -5.1, "upper_mark_eV": -1.1}, "Cu 3d": {"electrons_per_atom": 9.8, "centre_eV": -2.75, "lower_mark_eV": -4.3, "upper_mark_eV": -1.2}}, "states_at_the_fermi_level_per_eV_per_atom": 0.44, "mean_states_per_eV_per_atom_in_ranges_from_the_fermi_level": {"−1.5 to 0 eV": 1.62, "−0.3 to 0 eV": 0.62, "0 to 0.3 eV": 0.36, "0 to 1.5 eV": 0.27}, "shares_at_the_fermi_level_percent": {"Cu 3d": 30, "Ni 3d": 24, "Pd 4d": 3, "the rest": 42}, "states_at_the_fermi_level_per_eV_per_atom_of_its_element": {"Ni 3d": 0.64, "Pd 4d": 0.16, "Cu 3d": 0.18}}, "structure": {"cell": {"a": 3.598, "c": 10.708}, "sites": [["Ni", "2g", 0, 0, 0.3382], ["Pd", "1a", 0, 0, 0], ["Cu", "1c", 0.5, 0.5, 0], ["Cu", "2e", 0, 0.5, 0.5], ["Cu", "2h", 0.5, 0.5, 0.3383], ["Cu", "4i", 0, 0.5, 0.1764]], "relaxed_in": "r²SCAN", "starting_structure": "a calculated one from the Alexandria database"}, "ground_state": {"method": "r²SCAN", "program": "our DFT code", "energy_above_hull_meV_per_atom": 26, "magnetic_order": "none"}, "notes_on_the_results": {"notes": ["Within 1.5 eV of the Fermi level the density of states, per eV and atom and averaged over about 0.1 eV, is highest (3.20) at −0.75 eV. It stays above half of that from −0.93 to −0.53 eV. Within 1.5 eV of the Fermi level it is lowest (0.20) at +0.65 eV.", "The rest of the states lies in shells that aren't named, such as most elements' outer s, or in no orbital, as between the atoms. At the Fermi level it is so large that the named shells are a poor description. Most metals' empty p shells aren't projected on, so their neighbours' counts and shares take in part of that weight."]}, "run_times": {"this_property": ["Our DFT code, r²SCAN single point with density of states (12 atoms, 400 k-points, 1,944-point k-mesh for the density of states): 26 s on 16 vCPUs (AMD EPYC)."]}}